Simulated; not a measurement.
{"material": "HfO2 with Sr on 3.12% of the cation sites and Nb on 6.25% of the cation sites, stress-free", "wanted": "its permittivity, stiffness and piezoelectric constants", "series": ["Fluorite oxides with 1 Sr on cation sites and 2 Nb on cation sites, in a cell of 32 formula units, stress-free: the host changes", "HfO2 with 1 X on cation sites and 2 Nb on cation sites, in a cell of 32 formula units, stress-free: the element X changes", "HfO2 with n Sr on cation sites and 2n Nb on cation sites, in a cell of 32 formula units, stress-free: the number n changes"], "method": "Plane-wave PAW DFT in our DFT code, at 0 K, in a neutral periodic cell of 32 formula units, Hf29Nb2SrO64, with a smooth cutoff centred at 570 eV (510 in HSE06). Structures were searched with the learned potential PET-MAD, and relaxed on the forces of r²SCAN+rVV10. The cations are in one fixed quasi-random arrangement. The search for the tetragonal phase leans against forms in which Hf and Zr lose their eighth bond, so such a form can lie lower. The cell's edges are relaxed and its angles held, but for the monoclinic one. Values in r²SCAN, PBEsol, LDA and HSE06 are each relaxed again in that functional, on its own lattice. Gaps are between the last filled and the first empty level on four k-points that include Γ, after a search for lower electronic states. Optical permittivities and Born charges are by perturbation theory, on k-points that our DFT code refines. The ions' harmonic response, the stiffness and the Berry phases are by finite differences on the k-point (¼, ¼, ¼), and in HSE06 on those four points.", "definitions": "Permittivities are relative and at fixed strain, stiffnesses are at fixed field, and piezoelectric constants are the proper ones. All are those of one domain, with no part from moving walls, hopping defects or a change of phase. Axes 1, 2 and 3 are x, y and z, which lie along or near each cell's a, b and c. In the polar phase a is the long axis, and c points along the polarisation as counted from the fluorite structure. The tetragonal phase has a cell like the fluorite's, and its fourfold axis is that of its largest shift, which is usually a. d33f is along c, with the plane across it clamped. A mean is a third of the trace. The effective polar frequency is that at which one vibration with all the Born charges' strength would give the ions' part of the permittivity. The shifts are means along axis 3, for a field or a strain along it, and linearity is tested only there. Coordinations are Hoppe's effective ones.", "known_errors": ["Mean errors of r²SCAN+rVV10 against measurements at room temperature, with marks that were set beforehand: monoclinic and polar fluorites' static permittivity, 17% on 4 values (mark 25%); bulk yttria-stabilised zirconia's static permittivity, 21% on 4 values (mark 20%) and 44% on 1 change with doping, which misses; doped tetragonal and cubic films' static permittivity, 41% on 6 values (mark 25%), which misses; yttria-stabilised zirconia's optical permittivity, 9% on 1 value (mark 10%).", "For HfO2 and its alloys alone, the sizes were off by these amounts: static permittivity −31 to +145% (8 values).", "For ZrO2 and its alloys alone, the sizes were off by these amounts: static permittivity −11 to +27% (6 values); optical permittivity +9% (1 value).", "Laboratories differ by up to about half on these permittivities. Stiffnesses, piezoelectric constants, strained films and uncompensated vacancies weren't checked against measurements.", "Against denser k-meshes, in one or two doped cells, the semilocal permittivities, stiffnesses and e33 moved by 0.2% at most, and the shears' e by under 2%, but the one k-point splits tetragonal HfO2's two equal principal values by up to 6%.", "In 16 polar cells VASP, along our DFT code's patterns of shifts, differed on average by 2.9% in the ions' part of ε33, 3.7% in e33 and 0.6% in C33.", "In 3 doped hafnias, the standard deviation between two or three quasi-random arrangements was 0 to 2% in the monoclinic phase's mean static permittivity, 1 to 5% in the polar one's, 18 to 39% in the tetragonal one's and 7 to 43% in e33.", "In 5 doped zirconias, the standard deviation between two or three quasi-random arrangements was 0 to 1% in the monoclinic phase's mean static permittivity, 1 to 10% in the polar one's, 2 to 7% in the tetragonal one's and 3 to 32% in e33."], "doubts": ["Some of these results are doubtful; see the notes after them."], "phases": {"polar orthorhombic (Pca2₁)": {"mean_static_permittivity": {"r²SCAN+rVV10": 22.4, "r²SCAN": 23.2, "PBEsol": 23.8, "LDA": 22.3, "HSE06": 22.5}, "static_permittivity_11_22_33": {"r²SCAN+rVV10": [20.0, 24.6, 22.5], "r²SCAN": [20.5, 25.7, 23.5], "PBEsol": [21.3, 26.6, 23.4], "LDA": [20.1, 25.0, 21.8], "HSE06": [19.7, 24.8, 23.0]}, "mean_optical_permittivity": {"r²SCAN+rVV10": 4.83, "r²SCAN": 4.8, "PBEsol": 5.24, "LDA": 5.27, "HSE06": 4.49}, "e33_C_per_m2": {"r²SCAN+rVV10": -1.42, "r²SCAN": -1.3, "PBEsol": -1.34, "LDA": -1.49, "HSE06": -1.32}, "e31_C_per_m2": {"r²SCAN+rVV10": -1.77, "r²SCAN": -2.12, "PBEsol": -1.73, "LDA": -1.39, "HSE06": -2.2}, "e32_C_per_m2": {"r²SCAN+rVV10": -1.51, "r²SCAN": -1.55, "PBEsol": -1.46, "LDA": -1.4, "HSE06": -1.52}, "e15_C_per_m2": {"r²SCAN+rVV10": -0.22, "r²SCAN": -0.29, "PBEsol": -0.22, "LDA": -0.14, "HSE06": -0.31}, "e24_C_per_m2": {"r²SCAN+rVV10": 0.72, "r²SCAN": 0.72, "PBEsol": 0.76, "LDA": 0.77, "HSE06": 0.63}, "d33_pm_per_V": {"r²SCAN+rVV10": -2.1, "r²SCAN": -1.5, "PBEsol": -2.0, "LDA": -2.6, "HSE06": -1.5}, "d31_pm_per_V": {"r²SCAN+rVV10": -3.2, "r²SCAN": -4.8, "PBEsol": -3.3, "LDA": -1.8, "HSE06": -5.4}, "d32_pm_per_V": {"r²SCAN+rVV10": -1.9, "r²SCAN": -1.8, "PBEsol": -1.9, "LDA": -1.8, "HSE06": -1.5}, "d15_pm_per_V": {"r²SCAN+rVV10": -2.3, "r²SCAN": -3.3, "PBEsol": -2.4, "LDA": -1.5, "HSE06": -3.6}, "d24_pm_per_V": {"r²SCAN+rVV10": 7.7, "r²SCAN": 7.9, "PBEsol": 8.8, "LDA": 8.4, "HSE06": 6.7}, "d33f_pm_per_V": {"r²SCAN+rVV10": -3.69, "r²SCAN": -3.36, "PBEsol": -3.63, "LDA": -3.91, "HSE06": -3.37}, "C11_C22_C33_GPa": {"r²SCAN+rVV10": [386, 401, 385], "r²SCAN": [357, 398, 388], "PBEsol": [369, 383, 370], "LDA": [410, 403, 382], "HSE06": [347, 403, 394]}, "C23_C13_C12_GPa": {"r²SCAN+rVV10": [131, 114, 151], "r²SCAN": [129, 103, 137], "PBEsol": [128, 113, 146], "LDA": [137, 130, 167], "HSE06": [129, 98, 133]}, "C44_C55_C66_GPa": {"r²SCAN+rVV10": [94, 94, 135], "r²SCAN": [92, 87, 129], "PBEsol": [87, 87, 127], "LDA": [92, 97, 138], "HSE06": [94, 85, 128]}, "Hill_bulk_and_shear_moduli_GPa": {"r²SCAN+rVV10": [218, 115], "r²SCAN": [208, 111], "PBEsol": [210, 108], "LDA": [229, 115], "HSE06": [206, 112]}, "gap_eV": {"r²SCAN+rVV10": 3.45, "r²SCAN": 3.46, "PBEsol": 3.06, "LDA": 3.06, "HSE06": 4.68}, "lattice_constants_A": {"r²SCAN+rVV10": [5.242, 5.026, 5.055], "r²SCAN": [5.259, 5.039, 5.072], "PBEsol": [5.238, 5.026, 5.053], "LDA": [5.191, 4.986, 5.008], "HSE06": [5.257, 5.041, 5.072]}, "what_explains_them_in_r²SCAN+rVV10": {"volume_per_cation_site_A3": 33.3, "density_g_per_cm3": 10.089, "by_element": {"Nb": {"coordination": 6.6, "bond_A": 2.049, "bader_charge_e": 2.88, "mean_born_charge_e": 6.17, "shift_against_O_pm_per_MV_per_cm": 0.72, "shift_against_O_pm_per_percent_of_strain": -1.01}, "Hf": {"coordination": 6.7, "bond_A": 2.131, "bader_charge_e": 2.73, "mean_born_charge_e": 5.23, "shift_against_O_pm_per_MV_per_cm": 0.71, "shift_against_O_pm_per_percent_of_strain": -1.03}, "Sr": {"coordination": 6.9, "bond_A": 2.376, "bader_charge_e": 1.59, "mean_born_charge_e": 2.64, "shift_against_O_pm_per_MV_per_cm": 0.73, "shift_against_O_pm_per_percent_of_strain": -2.0}, "O": {"coordination": 3.3, "bond_A": 2.125, "bader_charge_e": -1.35, "mean_born_charge_e": -2.6}}, "largest_shear_stress_that_the_held_shape_leaves_GPa": 0.4, "anions'_mean_polar_shift_A": 0.289, "effective_polar_frequency_per_cm": 303, "ions'_part_of_the_permittivity_33": {"linear": 17.8, "between fields of ±1 MV/cm": 17.8}, "with_the_ions_clamped": {"e33_C_per_m2": 0.62, "C33_GPa": 446}, "ions'_part_of_e33_C_per_m2": {"linear": -2.04, "between strains of ±0.5%": -2.04}}}, "tetragonal (P4₂/nmc)": {"mean_static_permittivity": {"r²SCAN+rVV10": 29.0, "r²SCAN": 30.2, "PBEsol": 31.2, "LDA": 29.8, "HSE06": 29.0}, "static_permittivity's_principal_values": {"r²SCAN+rVV10": [22.6, 30.6, 33.8], "r²SCAN": [22.6, 32.5, 35.5], "PBEsol": [24.4, 32.9, 36.4], "LDA": [23.7, 31.3, 34.5], "HSE06": [22.0, 30.8, 34.1]}, "mean_optical_permittivity": {"r²SCAN+rVV10": 4.84, "r²SCAN": 4.81, "PBEsol": 5.27, "LDA": 5.29, "HSE06": 4.5}, "Hill_bulk_and_shear_moduli_GPa": {"r²SCAN+rVV10": [233, 78]}, "gap_eV": {"r²SCAN+rVV10": 3.73, "r²SCAN": 3.74, "PBEsol": 3.3, "LDA": 3.3, "HSE06": 4.96}, "lattice_constants_A": {"r²SCAN+rVV10": [5.149, 5.087, 5.081], "r²SCAN": [5.171, 5.097, 5.091], "PBEsol": [5.143, 5.085, 5.079], "LDA": [5.091, 5.044, 5.038], "HSE06": [5.167, 5.096, 5.089]}, "share_of_Hf_and_Zr_with_eight_bonds_of_those_that_vacancies_allow": {"r²SCAN+rVV10": 0.34, "r²SCAN": 0.34, "PBEsol": 0.34, "LDA": 0.38, "HSE06": 0.34}, "what_explains_them_in_r²SCAN+rVV10": {"volume_per_cation_site_A3": 33.28, "density_g_per_cm3": 10.094, "by_element": {"Nb": {"coordination": 5.4, "bond_A": 1.969, "bader_charge_e": 2.87, "mean_born_charge_e": 6.27, "shift_against_O_pm_per_MV_per_cm": 1.26}, "Hf": {"coordination": 6.8, "bond_A": 2.139, "bader_charge_e": 2.74, "mean_born_charge_e": 5.28, "shift_against_O_pm_per_MV_per_cm": 1.09}, "Sr": {"coordination": 7.9, "bond_A": 2.429, "bader_charge_e": 1.59, "mean_born_charge_e": 2.58, "shift_against_O_pm_per_MV_per_cm": 1.08}, "O": {"coordination": 3.3, "bond_A": 2.131, "bader_charge_e": -1.36, "mean_born_charge_e": -2.63}}, "largest_shear_stress_that_the_held_shape_leaves_GPa": 1.1, "anions'_mean_tetragonal_shift_along_a_b_c_A": [0.25, 0.13, 0.01], "effective_polar_frequency_per_cm": 259, "ions'_part_of_the_permittivity_33": {"linear": 28.1, "between fields of ±1 MV/cm": 28.2}}}, "monoclinic (P2₁/c)": {"mean_static_permittivity": {"r²SCAN+rVV10": 18.5, "r²SCAN": 18.9, "PBEsol": 19.5, "LDA": 18.5, "HSE06": 18.3}, "static_permittivity's_principal_values": {"r²SCAN+rVV10": [14.8, 19.5, 21.2], "r²SCAN": [15.2, 19.9, 21.7], "PBEsol": [15.6, 20.3, 22.5], "LDA": [14.8, 19.4, 21.4], "HSE06": [15.0, 19.0, 20.9]}, "mean_optical_permittivity": {"r²SCAN+rVV10": 4.68, "r²SCAN": 4.64, "PBEsol": 5.07, "LDA": 5.1, "HSE06": 4.34}, "Hill_bulk_and_shear_moduli_GPa": {"r²SCAN+rVV10": [180, 100]}, "gap_eV": {"r²SCAN+rVV10": 3.48, "r²SCAN": 3.44, "PBEsol": 3.04, "LDA": 3.08, "HSE06": 4.61}, "lattice_constants_A": {"r²SCAN+rVV10": [5.259, 5.097, 5.195], "r²SCAN": [5.299, 5.122, 5.192], "PBEsol": [5.273, 5.104, 5.186], "LDA": [5.215, 5.056, 5.151], "HSE06": [5.308, 5.134, 5.182]}, "what_explains_them_in_r²SCAN+rVV10": {"angles_deg": [90.0, 90.0, 99.1], "volume_per_cation_site_A3": 34.37, "density_g_per_cm3": 9.773, "by_element": {"Nb": {"coordination": 6.6, "bond_A": 2.047, "bader_charge_e": 2.88, "mean_born_charge_e": 6.16, "shift_against_O_pm_per_MV_per_cm": 0.6}, "Hf": {"coordination": 6.7, "bond_A": 2.126, "bader_charge_e": 2.72, "mean_born_charge_e": 5.17, "shift_against_O_pm_per_MV_per_cm": 0.53}, "Sr": {"coordination": 6.8, "bond_A": 2.364, "bader_charge_e": 1.58, "mean_born_charge_e": 2.61, "shift_against_O_pm_per_MV_per_cm": 0.43}, "O": {"coordination": 3.4, "bond_A": 2.123, "bader_charge_e": -1.35, "mean_born_charge_e": -2.58}}, "largest_shear_stress_that_the_held_shape_leaves_GPa": 0.6, "effective_polar_frequency_per_cm": 337, "ions'_part_of_the_permittivity_33": {"linear": 14.7, "between fields of ±1 MV/cm": 14.7}}}}, "changes": {"from": "HfO2, stress-free", "the polar phase's mean static permittivity": {"r²SCAN+rVV10": 1.5, "r²SCAN": 1.6, "PBEsol": 1.5, "LDA": 1.2, "HSE06": 1.7, "methods_agree_on_the_sign": "yes"}, "the polar phase's e33, in C/m²": {"r²SCAN+rVV10": -0.02, "r²SCAN": -0.03, "PBEsol": 0.0, "LDA": -0.02, "HSE06": -0.02, "methods_agree_on_the_sign": "too close to tell"}, "the polar phase's d33 with its plane clamped, in pm/V": {"r²SCAN+rVV10": -0.27, "r²SCAN": -0.26, "PBEsol": -0.21, "LDA": -0.27, "HSE06": -0.26, "methods_agree_on_the_sign": "yes"}, "the tetragonal phase's mean static permittivity": {"r²SCAN+rVV10": -50.6, "r²SCAN": -91.9, "PBEsol": -54.2, "LDA": -26.4, "HSE06": -52.3, "methods_agree_on_the_sign": "yes"}, "the monoclinic phase's mean static permittivity": {"r²SCAN+rVV10": 1.2, "r²SCAN": 1.3, "PBEsol": 1.3, "LDA": 1.0, "HSE06": 1.3, "methods_agree_on_the_sign": "yes"}}, "r²SCAN+rVV10_structure_of_the_polar_phase": {"cell_A": [[10.483, 0.0, 0.0], [0.0, 10.053, 0.0], [0.0, 0.0, 10.11]], "fractional_positions": {"Nb": "0.9830 0.9922 0.9992; 0.4841 0.4875 0.5031", "Hf": "0.9843 0.9895 0.5000; 0.0173 0.7591 0.7514; 0.0201 0.7561 0.2483; 0.9840 0.4907 0.0000; 0.9838 0.4891 0.4978; 0.0151 0.2610 0.7511; 0.0137 0.2599 0.2515; 0.7643 0.9893 0.7494; 0.7669 0.9925 0.2492; 0.7318 0.7595 0.0005; 0.7355 0.7586 0.4945; 0.7681 0.4930 0.2503; 0.7354 0.2610 0.9966; 0.7351 0.2565 0.5008; 0.4831 0.9939 0.0039; 0.4841 0.9882 0.4998; 0.5142 0.7643 0.7565; 0.5163 0.7570 0.2499; 0.4845 0.4904 0.9999; 0.5152 0.2552 0.7485; 0.5183 0.2589 0.2494; 0.2657 0.9932 0.7497; 0.2670 0.9916 0.2511; 0.2352 0.7580 0.0014; 0.2340 0.7581 0.5011; 0.2652 0.4935 0.7502; 0.2671 0.4893 0.2504; 0.2360 0.2597 0.9966; 0.2318 0.2566 0.5001", "Sr": "0.7598 0.4967 0.7478", "O": "0.8671 0.8601 0.8785; 0.8831 0.8512 0.6246; 0.8678 0.8532 0.3711; 0.8916 0.8624 0.1218; 0.9481 0.5987 0.8321; 0.8211 0.5904 0.5362; 0.9422 0.5837 0.3073; 0.8165 0.5912 0.0685; 0.8817 0.3412 0.8835; 0.8886 0.3446 0.6154; 0.8667 0.3528 0.3720; 0.8823 0.3539 0.1268; 0.9383 0.0829 0.8226; 0.8165 0.0845 0.5672; 0.9346 0.0885 0.3182; 0.8188 0.0857 0.0632; 0.6145 0.9117 0.8767; 0.6311 0.8871 0.6253; 0.6174 0.8958 0.3744; 0.6341 0.8942 0.1269; 0.6763 0.6865 0.8275; 0.5650 0.6470 0.5658; 0.6855 0.6650 0.3116; 0.5635 0.6607 0.0704; 0.6046 0.3790 0.8830; 0.6151 0.3866 0.6106; 0.6144 0.3988 0.3742; 0.6356 0.3960 0.1260; 0.6893 0.1638 0.8117; 0.5696 0.1512 0.5708; 0.6859 0.1617 0.3188; 0.5703 0.1581 0.0734; 0.3668 0.8579 0.8763; 0.3818 0.8533 0.6242; 0.3676 0.8534 0.3749; 0.3825 0.8555 0.1259; 0.4362 0.5884 0.8183; 0.3214 0.5846 0.5632; 0.4379 0.5850 0.3248; 0.3166 0.5890 0.0722; 0.3625 0.3566 0.8730; 0.3823 0.3574 0.6228; 0.3688 0.3549 0.3772; 0.3850 0.3544 0.1248; 0.4307 0.0920 0.8234; 0.3189 0.0906 0.5718; 0.4340 0.0897 0.3197; 0.3146 0.0918 0.0716; 0.1133 0.8983 0.8798; 0.1342 0.8954 0.6257; 0.1187 0.8926 0.3755; 0.1325 0.8986 0.1231; 0.1927 0.6684 0.8164; 0.0708 0.6569 0.5721; 0.1879 0.6598 0.3196; 0.0721 0.6597 0.0716; 0.1208 0.3991 0.8744; 0.1345 0.3925 0.6254; 0.1182 0.3932 0.3741; 0.1345 0.3873 0.1250; 0.1832 0.1611 0.8188; 0.0687 0.1557 0.5685; 0.1830 0.1599 0.3180; 0.0610 0.1512 0.0635"}}, "notes_on_the_results": {"doubts": ["In every method the tetragonal cell has distorted with the cell's own period, and only 34 to 38% of the Hf and Zr that could have eight bonds keep them. That can halve its permittivity."]}, "run_times": ["one phase's search with PET-MAD, and its r²SCAN+rVV10 relaxations in our DFT code, 6 runs (96 atoms): 280 to 985 s each on 8 vCPUs (Intel Xeon).", "r²SCAN+rVV10 relaxations and responses to fields and strains, for 3 phases, in our DFT code (96 atoms): 5,072 s on 16 vCPUs (Intel Xeon).", "the phases relaxed again in r²SCAN, in our DFT code, with steps from PET-MAD (96 atoms): 190 s on 8 vCPUs (Intel Xeon).", "r²SCAN relaxations and responses to fields and strains, for 3 phases, in our DFT code (96 atoms): 3,753 s on 16 vCPUs (Intel Xeon).", "the phases relaxed again in PBEsol, in our DFT code, with steps from PET-MAD (96 atoms): 108 s on 8 vCPUs (AMD EPYC).", "PBEsol relaxations and responses to fields and strains, for 3 phases, in our DFT code (96 atoms): 3,371 s on 16 vCPUs (Intel Xeon).", "the phases relaxed again in LDA, in our DFT code, with steps from PET-MAD (96 atoms): 167 s on 8 vCPUs (Intel Xeon).", "LDA relaxations and responses to fields and strains, for 3 phases, in our DFT code (96 atoms): 1,064 s on 16 vCPUs (AMD EPYC).", "HSE06 relaxations and responses to fields and strains, for 3 phases, in our DFT code (96 atoms): 521 s on one H100."]}